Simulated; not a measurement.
{"formula": "Ca5Ge3O11", "space_group": "P-1", "property": "a calculation that gave no result", "of": {"calculation": "the vibrations' shifts with pressure"}, "method": {"name": "the vibrations' shifts with pressure, for the crystal as relaxed in r²SCAN", "program": "dft"}, "notes": ["The remaining notes are on the crystal's structure and ground state.", "The gap in r²SCAN is typically 20 to 30% too narrow, by our tests."], "caution": "Some of these results are doubtful; see the notes after them.", "structure": {"cell": {"a": 6.96, "b": 6.981, "c": 11.019, "alpha": 85.45, "beta": 84.47, "gamma": 77.53}, "sites": [["Ca", "2i", 0.0032, 0.0325, 0.2431], ["Ca", "2i", 0.0747, 0.4506, 0.7536], ["Ca", "2i", 0.2887, 0.7009, 0.0044], ["Ca", "2i", 0.318, 0.6743, 0.4931], ["Ca", "2i", 0.4596, 0.0947, 0.7681], ["Ge", "2i", 0.1939, 0.1828, 0.4636], ["Ge", "2i", 0.2059, 0.2142, 0.0159], ["Ge", "2i", 0.4542, 0.4263, 0.2675], ["O", "2i", 0.0107, 0.6859, 0.8946], ["O", "2i", 0.0251, 0.7118, 0.6051], ["O", "2i", 0.1319, 0.1533, 0.8766], ["O", "2i", 0.1645, 0.1579, 0.621], ["O", "2i", 0.248, 0.5779, 0.2117], ["O", "2i", 0.2834, 0.9664, 0.3873], ["O", "2i", 0.2924, 0.9941, 0.1025], ["O", "2i", 0.3658, 0.3414, 0.4237], ["O", "2i", 0.3742, 0.3612, 0.9633], ["O", "2i", 0.3991, 0.7788, 0.7956], ["O", "2i", 0.4085, 0.4274, 0.6696]], "relaxed_in": "r²SCAN", "starting_structure": "a measured one from the Crystallography Open Database"}, "ground_state": {"method": "r²SCAN", "program": "dft", "energy_above_hull_meV_per_atom": 10, "magnetic_order": "none"}, "notes_on_the_results": {"notes": ["No shifts with pressure are given, since the cell's shape doesn't follow smoothly."]}, "run_times": {"this_calculation": ["r²SCAN relaxation in a fixed cell, 11 runs (38 atoms, 90 k-points): from 57 s (5 steps) to 96 s (6 steps) on 16 vCPUs (AMD EPYC), summing to 13 min."]}}